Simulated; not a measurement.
{"formula": "Tm3Rh3Ga8", "space_group": "Immm", "property": "Bader charges", "method": {"name": "r²SCAN, with Bader's analysis of the density", "program": "our DFT code", "known_error": "In our tests on ten compounds of lanthanides with 4f in the core, our DFT code's charge on the lanthanide was 0.03 to 0.08 e higher than VASP's, and no other element's differed by more."}, "notes": ["Sites are numbered by element in the order of the structure's list, and are given only where an element's atoms differ by 0.05 e or more.", "A Bader charge is not an oxidation state: in a salt it's usually smaller, and in an alloy it also counts how the atoms share the space.", "Our own script averages the atoms' charges, and gives any maximum of the density on a bond between two like atoms of a non-metal or metalloid to those atoms.", "Electrons between the atoms, as in an electride, count as an atom's unless the density has a maximum there.", "The remaining notes are on the crystal's structure and ground state.", "Tm is calculated as trivalent, with its 4f electrons held in the core, so their moment and levels are left out. Its PAW file is pslibrary's, regenerated with an added f projector that was set by agreement with VASP."], "structure": {"cell": {"a": 4.13, "b": 9.67, "c": 12.21}, "sites": [["Tm", "2a", 0, 0, 0], ["Tm", "4i", 0, 0, 0.3322], ["Rh", "2d", 0.5, 0, 0.5], ["Rh", "4h", 0, 0.2234, 0.5], ["Ga", "8l", 0, 0.2828, 0.1231], ["Ga", "8l", 0, 0.3704, 0.329]], "relaxed_in": "r²SCAN", "starting_structure": "a calculated one from the Materials Project"}, "values": {"mean_charges_e": {"Tm": 1.62, "Rh": -0.99, "Ga": -0.24}, "charges_of_unlike_sites_e": {"Rh1": -0.89, "Rh2": -1.04, "Ga1": -0.08, "Ga2": -0.39}, "mean_basin_volumes_Å3": {"Tm": 15.6, "Rh": 19.2, "Ga": 17.4}}, "ground_state": {"method": "r²SCAN", "program": "our DFT code", "energy_above_hull_meV_per_atom": 39, "magnetic_order_without_4f_moments": "none"}, "run_times": {"this_property": ["Our DFT code, r²SCAN single point with Bader charges (14 atoms, 375 k-points): 20 s on 16 vCPUs (AMD EPYC)."]}}